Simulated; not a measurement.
{"formula": "LaY2Mg2", "space_group": "Cmcm", "property": "a calculation that gave no result", "of": {"calculation": "magnetocrystalline anisotropy", "settings": {"functional": "r2SCAN", "self-consistent": false}}, "method": {"name": "magnetocrystalline anisotropy, for the crystal as relaxed in r²SCAN", "program": "dft"}, "caution": "The crystal's structure or ground state is in some doubt; see the notes after the results.", "structure": {"cell": {"a": 3.819, "b": 28.332, "c": 5.603}, "sites": [["La", "4c", 0, 0.1496, 0.25], ["Y", "4c", 0, 0.7643, 0.25], ["Y", "4c", 0, 0.9536, 0.25], ["Mg", "4c", 0, 0.3597, 0.25], ["Mg", "4c", 0, 0.5489, 0.25]], "relaxed_in": "r²SCAN", "starting_structure": "a calculated one from the Alexandria database"}, "ground_state": {"method": "r²SCAN", "program": "dft", "energy_above_hull_meV_per_atom": 26, "magnetic_order": "ferromagnetic", "kind_of_order_is_decided_in_this_method": false}, "notes_on_the_results": {"notes": ["The anisotropy is not settled, since the spins' response to spin–orbit coupling could not be solved.", "The remaining notes are on the crystal's structure and ground state.", "The magnetic order is undecided, since the lowest states are too close to rank with confidence. DFT often gives a metal weak moments that the real one lacks, so this one's may not be real."]}, "run_times": {"this_calculation": ["r²SCAN single point with force-theorem magnetic anisotropy, stopped by an error (10 atoms, 200 k-points, spin-polarised): 66 s on 16 vCPUs (AMD EPYC)."]}}